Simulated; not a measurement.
{"title": "HCl breaking the Si–O back bond of (*O)₃SiH, on α-cristobalite SiO₂(101) with 4.9 Si–H per nm²", "sort": "cleavage of a back bond", "process": "chemical etching, by neutral molecules or atoms in a vacuum, with no ions, light or solvent", "equation": "(*O)₃SiH + HCl(g) → (*O)₂SiHCl + *OH", "notation": "A star marks an atom that is bound to the rest of the solid, a dot a dangling bond, and (g) one molecule or atom in the gas.", "surface": "α-cristobalite SiO₂(101) with 4.9 Si–H per nm².", "molecules": ["HCl, hydrogen chloride"], "series": [{"series": "A molecule breaks one of a surface atom's bonds (the proton's relay: none; the surface: α-cristobalite SiO₂(101) with 4.9 Si–H per nm²; the site: 1; the bond: to *O (a back bond); the atom's end groups: H; the atom's bonds to the solid: 3)", "what_changes": "the etchant", "here": "HCl"}, {"series": "A molecule breaks one of a surface atom's bonds (the etchant: HCl; the proton's relay: none; the atom's end groups: H; the atom's bonds to the solid: 3; the kind of bond: one to the solid)", "what_changes": "the surface and its site, and where an atom has unlike bonds the one that breaks", "here": "α-cristobalite SiO₂(101) with 4.9 Si–H per nm²; site 1; (*O)₃SiH; bond to *O (a back bond)"}], "method": {"slab": "The slab was cut from the bulk crystal, with two sheets of tetrahedra. Its lowest layers are held at the bulk's places, and their cut bonds are capped with H. Its top was annealed with the learned potential PET-MAD-S 1.6, and r²SCAN+rVV10 then chose among several forms. For this record DFT relaxed all but the 40 held atoms of the slab's 104 (Si₃₂H₁₆O₅₆), in a periodic cell of 12.86 by 12.86 Å at 99° (1.63 nm²) that is 22.5 Å high. The cell's sides and the held atoms' places were set beforehand, with our DFT code, another plane-wave PAW code.", "dft": "Plane-wave PAW DFT in VASP 6.6.1, with a cutoff of 500 eV, the Γ point alone, Gaussian smearing of 0.01 eV and a dipole correction. Each gas is one molecule in a box, at the same cutoff. The PAW datasets are VASP's Cl_h, H_GW, O_GW_new and Si, whose projectors are applied in real space on slabs. Structures were converged on r²SCAN+rVV10's own forces, to 0.03 eV/Å unless a doubt says otherwise, by our optimiser, in which a learned potential only chooses the next point. Each energy is then a single point from a fresh start, with its total moment held at a whole number. Where a closed shell on a slab had orbitals that polarise easily, or a narrow gap, a start with opposed moments was tried too, and a triplet if that won, if the gap was narrow or, in r²SCAN+rVV10, if one atom had filled and empty levels close together. A molecule with a small gap was tried at other total moments. Other methods began from r²SCAN+rVV10's moments, and on a slab kept an open shell's total. The lowest state is given, and that search can miss a lower one. The values in HSE06-D3(BJ), rev-vdW-DF2 and RPBE are such single points on r²SCAN+rVV10's structures, and not those methods' own minima or saddles. RPBE has no dispersion term, so can put a state that dispersion binds, as it does a large adsorbed molecule, far too high. Short launches in RPBE start each run, seed its spins, and print the charges of r²SCAN+rVV10's orbitals, which they then hold still. Their energies and forces, of which VASP can warn, aren't used. HSE06's exact exchange is on VASP's coarser grid (PRECFOCK = Fast), which by an estimate puts about 1% of such cases off by 0.02 to 0.05 eV, or over 10% of a small value.", "search": "Paths were searched with the potential PET-MAD (PET-MAD-S 1.6, learned from r²SCAN without spin), with D3(BJ) added. From 3 choices of reacting atoms it relaxed 101 poses with the bonds half made, tried to climb from 7 of them to saddles, and drove the bonds from 10 other starts, and found 14 paths, repeats included. 5 of the lowest paths were then tried in DFT. The record gives one that runs downhill from the gas if there is one, and otherwise the lowest, preferring those without side reactions. Each saddle has a negative curvature in DFT, and was followed down on both sides. A lower path, or another reaction altogether, may exist. Any barrier between the gas and the path's start wasn't searched for in DFT. Beside those counts, a second search from 26 new starts, with another learned potential, offered DFT two further paths. The lowest product was also sought by a second search, from new starts.", "clusters": "A value “on a cluster” is the slab's in HSE06-D3(BJ), plus the named method's less HSE06-D3(BJ)'s on H7ClO3Si2, which is cut from each structure around the reacting atoms, with H on its 5 cut bonds. A gas is its own cluster. Those runs are PySCF's, all-electron and scalar-relativistic (X2C), with density fitting and no counterpoise correction. The functionals are in x2c-TZVPPall with added diffuse functions, and the VV10 and rVV10 terms are evaluated on densities that were converged without them. CCSD(T) is on restricted Hartree–Fock orbitals in x2c-TZVPPall, with a frozen core, and without the empty natural orbitals that MP2 and HSE06 hardly fill. MP2 adds those orbitals and the step to x2c-QZVPPall with diffuse functions, without extrapolating. Whatever the cluster leaves out, such as most of a molecule's binding by dispersion, stays the hybrid's. As a test of the cut, the change from r²SCAN+rVV10 to HSE06-D3(BJ) in the barrier differs by 0.01 eV between cluster and slab, or 1% of that value. In six steps of deposition, ωB97M-V's values on a cluster lay a mean 0.07 eV (6%) from its values on the whole slab in our DFT code, mostly binding more, and 0.19 eV (25%) for one adsorption.", "zero_point_terms": "They are harmonic, from the vibrations of 8 atoms at and around the reacting bonds, with all the others held. DFT's are from central differences of 0.03 Å, which soften the turning of an X–H, so that a free H₂'s or HF's reads up to about 200i cm⁻¹. "}, "known_errors": ["Where 17 saddles from the same search were set against experiments, mostly for small molecules on silicon and metals, r²SCAN+rVV10's energy from the gas was off by 0.38 eV on average (70% of their mean size), and too low in 16. Against seven measured activation energies of eliminations from silanes, halodisilanes and germanes in the gas, r²SCAN+rVV10 with zero-point terms was off by 0.18 eV on average (8%), and missed our mark on the changes between like reactions (0.28 eV off, or about 100% of their mean size). On those molecules ωB97M-V (7%) and CCSD(T) (5%) met our marks. The highest step of one atom's removal didn't predict the measured activation energies of eight whole etches of Si and SiO₂, and missed our mark. Three of those, all by halogens or their atoms, had a stage for which no path to a stable product was found, and the other five were off by 0.8 eV on average (about 80%). These checks, and any counts of repeated searches, are from calculations in our DFT code, another code. The quickest 26 of 28 steps that were searched afresh in both codes had the same sort of outcome, though in one a search found only a part of the path. Their r²SCAN+rVV10 barriers and other energies differed by a mean 0.018 eV (under 2%), and by at most 0.05 eV but for two reaction energies (0.13 and 0.28 eV), whose searches probably found different products. The other 2 weren't compared.", "In a random 44 steps with a whole barrier, a harder search from another seed moved that by a mean 0.04 eV (3%), and lowered no highest saddle by over 0.05 eV, but in two it found only a barrier 0.3 or 0.5 eV (5 or 48%) higher. Of eight with a partial or stray path, it lowered one by 1.05 eV (75% of those barriers' mean). Of 11 with no barrier, it gave a saddle in one. ", "Energies are electronic ones, extrapolated to no smearing, with no zero-point, thermal or entropy terms and no spin–orbit coupling. They hold for this slab and coverage, and the slab's size wasn't varied for this case."], "reacting_bonds": {"mechanism_searched": "The reacting Si atom gains Cl, and the O atom from which it parts gains H.", "site_and_mechanism": "directly", "bonds_to_form": ["Si81–Cl105", "O85–H106"], "bonds_to_break": ["Cl105–H106", "Si81–O85"]}, "outcome": "One saddle was found on the path.", "values": [{"quantity": "barrier", "definition": "The energy of the saddle less that of the adsorbed complex. The path itself starts 0.05 eV above the latter, and no barrier between those two was calculated.", "eV": {"r²SCAN+rVV10": 1.33, "CCSD(T) on a cluster": 1.5, "HSE06-D3(BJ)": 1.32, "rev-vdW-DF2": 1.25, "RPBE": 1.3, "ωB97M-V on a cluster": 1.38}, "agreement": "The slab's 3 methods with dispersion span 0.08 eV, or 6% of r²SCAN+rVV10's value.", "zero_point_term_to_add_eV": {"r²SCAN+rVV10": 0.06}}, {"quantity": "saddle's energy from the gas", "definition": "The energy of the saddle less that of the reactants apart. It's negative where the saddle lies below the gas's level.", "eV": {"r²SCAN+rVV10": 1.06, "CCSD(T) on a cluster": 1.25, "HSE06-D3(BJ)": 1.05, "rev-vdW-DF2": 1.0, "RPBE": 1.37, "ωB97M-V on a cluster": 1.13}, "agreement": "The slab's 3 methods with dispersion agree on the sign, and span 0.06 eV, or 6% of r²SCAN+rVV10's value. RPBE, without dispersion, has the same sign as r²SCAN+rVV10.", "zero_point_term_to_add_eV": {"r²SCAN+rVV10": 0.1}}, {"quantity": "reverse barrier", "definition": "The energy of the saddle less that of the path's end.", "eV": {"r²SCAN+rVV10": 0.38, "CCSD(T) on a cluster": 0.47, "HSE06-D3(BJ)": 0.39, "rev-vdW-DF2": 0.28, "RPBE": 0.23, "ωB97M-V on a cluster": 0.42}, "agreement": "The slab's 3 methods with dispersion span 0.11 eV, or 29% of r²SCAN+rVV10's value.", "zero_point_term_to_add_eV": {"r²SCAN+rVV10": -0.03}}, {"quantity": "largest rise", "definition": "Each method's own largest rise from one state to a later one, between the reactants and the products, among the states that it calculated. In r²SCAN+rVV10 it's from the adsorbed complex to the saddle.", "eV": {"r²SCAN+rVV10": 1.33, "CCSD(T) on a cluster": 1.5, "HSE06-D3(BJ)": 1.32, "rev-vdW-DF2": 1.25, "RPBE": 1.37, "ωB97M-V on a cluster": 1.38}, "agreement": "The slab's 3 methods with dispersion span 0.08 eV, or 6% of r²SCAN+rVV10's value.", "zero_point_term_to_add_eV": {"r²SCAN+rVV10": 0.06}}, {"quantity": "adsorption energy", "definition": "The energy of the adsorbed complex less that of the reactants apart. It's negative where the gas binds, before it reacts. Only places near the reacting sites were searched.", "eV": {"r²SCAN+rVV10": -0.27, "CCSD(T) on a cluster": -0.25, "HSE06-D3(BJ)": -0.26, "rev-vdW-DF2": -0.25, "RPBE": 0.07, "ωB97M-V on a cluster": -0.26}, "agreement": "The slab's 3 methods with dispersion agree on the sign, and span 0.02 eV, or 7% of r²SCAN+rVV10's value. RPBE, without dispersion, has the opposite sign to r²SCAN+rVV10.", "zero_point_term_to_add_eV": {"r²SCAN+rVV10": 0.04}}, {"quantity": "reaction energy", "definition": "The energy of the path's end less that of the reactants apart. It's negative where the step releases energy. The product is the minimum in which this path ends, and may not be the lowest.", "eV": {"r²SCAN+rVV10": 0.67, "CCSD(T) on a cluster": 0.79, "HSE06-D3(BJ)": 0.66, "rev-vdW-DF2": 0.72, "RPBE": 1.14, "ωB97M-V on a cluster": 0.7}, "agreement": "The slab's 3 methods with dispersion agree on the sign, and span 0.06 eV, or 9% of r²SCAN+rVV10's value. RPBE, without dispersion, has the same sign as r²SCAN+rVV10.", "zero_point_term_to_add_eV": {"r²SCAN+rVV10": 0.13}}, {"quantity": "reaction energy to the lowest product found", "definition": "The same equation's energy, to the lowest product of a separate search over sites and conformers, which a learned potential proposed and DFT relaxed. No path to that product was calculated. This case's series take this value. Its route or site: directly. In it O57 is bonded to H106 and Si53; Si81 is bonded to H101, O78, O85 and Cl105; Cl105 is bonded to Si81; H106 is bonded to O57.", "eV": {"r²SCAN+rVV10": 0.11, "HSE06-D3(BJ)": 0.14, "rev-vdW-DF2": 0.13, "RPBE": 0.49}, "agreement": "The slab's 3 methods with dispersion agree on the sign, and span 0.03 eV, or 27% of r²SCAN+rVV10's value. RPBE, without dispersion, has the same sign as r²SCAN+rVV10."}], "rate_constants": {"about": "log₁₀ of rates in s⁻¹ over one saddle at one site, by harmonic transition-state theory. Each takes its method's energies, and r²SCAN+rVV10's quantum vibrations of the atoms that the zero-point terms cover, with those under 50 cm⁻¹ raised to that. The spread is that of the methods with dispersion. It isn't the whole error, since tunnelling, other paths, anharmonic motion and the other atoms' entropy are left out. None is given where a barrier is too low for the theory, or from a molecule that the method binds by under 3kT. They haven't been checked against measurements, and aren't rates of growth or etching.", "tables": [{"of": "From the gas over the saddle. It's for a free site and an ideal gas at 1 Torr, and holds while adsorbed molecules mostly desorb again. None is given where they would mostly fill the site.", "rates": [{"celsius": 25, "log10_per_second": {"r²SCAN+rVV10": -17.1, "CCSD(T) on a cluster": -20.4, "HSE06-D3(BJ)": -17.1, "rev-vdW-DF2": -16.1, "RPBE": -22.4, "ωB97M-V on a cluster": -18.3}, "spread_in_decades": 4.3}, {"celsius": 250, "log10_per_second": {"r²SCAN+rVV10": -8.8, "CCSD(T) on a cluster": -10.7, "HSE06-D3(BJ)": -8.8, "rev-vdW-DF2": -8.2, "RPBE": -11.8, "ωB97M-V on a cluster": -9.5}, "spread_in_decades": 2.5}, {"celsius": 600, "log10_per_second": {"r²SCAN+rVV10": -4.3, "CCSD(T) on a cluster": -5.4, "HSE06-D3(BJ)": -4.3, "rev-vdW-DF2": -4.0, "RPBE": -6.1, "ωB97M-V on a cluster": -4.7}, "spread_in_decades": 1.4}]}, {"of": "From the adsorbed complex over the saddle. The molecule can desorb instead, so this doesn't rank gases by how readily they react.", "rates": [{"celsius": 25, "log10_per_second": {"r²SCAN+rVV10": -11.8, "CCSD(T) on a cluster": -14.8, "HSE06-D3(BJ)": -11.7, "rev-vdW-DF2": -10.5, "RPBE": null, "ωB97M-V on a cluster": -12.8}, "spread_in_decades": 4.3}, {"celsius": 250, "log10_per_second": {"r²SCAN+rVV10": -1.9, "CCSD(T) on a cluster": -3.6, "HSE06-D3(BJ)": -1.8, "rev-vdW-DF2": -1.1, "RPBE": null, "ωB97M-V on a cluster": -2.5}, "spread_in_decades": 2.5}, {"celsius": 600, "log10_per_second": {"r²SCAN+rVV10": 3.3, "CCSD(T) on a cluster": null, "HSE06-D3(BJ)": null, "rev-vdW-DF2": null, "RPBE": null, "ωB97M-V on a cluster": null}}]}, {"of": "Backwards from the path's end over the saddle.", "rates": [{"celsius": 25, "log10_per_second": {"r²SCAN+rVV10": 6.2, "CCSD(T) on a cluster": 4.7, "HSE06-D3(BJ)": 6.0, "rev-vdW-DF2": 7.9, "RPBE": 8.7, "ωB97M-V on a cluster": 5.5}, "spread_in_decades": 3.2}, {"celsius": 250, "log10_per_second": {"r²SCAN+rVV10": 8.7, "CCSD(T) on a cluster": 7.9, "HSE06-D3(BJ)": 8.6, "rev-vdW-DF2": 9.7, "RPBE": 10.2, "ωB97M-V on a cluster": 8.3}, "spread_in_decades": 1.8}, {"celsius": 600, "log10_per_second": {"r²SCAN+rVV10": 10.0, "CCSD(T) on a cluster": 9.5, "HSE06-D3(BJ)": 10.0, "rev-vdW-DF2": 10.6, "RPBE": 10.9, "ωB97M-V on a cluster": 9.8}, "spread_in_decades": 1.1}]}]}, "states": {"about": "All of these are r²SCAN+rVV10's, unless a key names another method. An atom's number is its place in the cell, and a bonded neighbour is any atom within about 1.3 times the sum of the covalent radii, which at a saddle can be a mere contact. Energies count from the surface before the step, with any arriving gas far away. An imaginary wavenumber is from DFT's curvature along a direction that the optimiser's model gave, so its size is roughly a lower limit. Stiff vibrations are the harmonic ones above 1300 cm⁻¹, of the atoms around the reacting bonds alone. A slab's gap and edges are those of the whole thin slab at its k-points, surface states and underside included, so they aren't the material's own. Where a molecule has no bound empty level, its LUMO is a state of its box. The dipole is the whole cell's, and is positive where its positive end is on top. Bader's charges are from VASP's smooth valence density, in basins that critic2 found, and in tests lay up to 0.23 e from those of our DFT code (about 6% of Si's, and 10% of H's). ", "in_order": [{"state": "the surface before the step", "is": "a minimum", "lengths_Å": {"Si81–O85": 1.62}, "stiff_vibrations_per_cm": [2307], "bonded_neighbours_Å": {"Si81": "H101 1.47, O85 1.62, O78 1.62, O57 1.63", "O85": "Si61 1.61, Si81 1.62"}, "bader_charges_e": {"Si81": 3.11, "O85": -1.62}, "gap_eV": {"r²SCAN+rVV10": 7.39, "HSE06-D3(BJ)": 8.43}, "band_edges_from_the_vacuum_eV": {"r²SCAN+rVV10": {"highest_filled": -8.13, "lowest_empty": -0.74}, "HSE06-D3(BJ)": {"highest_filled": -8.94, "lowest_empty": -0.51}}, "dipole_e_Å": 0.07, "angles_deg": {"Si81–O85–Si61": 140}}, {"state": "the arriving gas", "is": "a molecule of HCl", "lengths_Å": {"Cl105–H106": 1.28}, "stiff_vibrations_per_cm": [2979], "bonded_neighbours_Å": {"Cl105": "H106 1.28", "H106": "Cl105 1.28"}, "bader_charges_e": {"Cl105": -0.3, "H106": 0.3}, "homo_lumo_gap_eV": {"r²SCAN+rVV10": 7.79, "HSE06-D3(BJ)": 8.3}}, {"state": "the adsorbed complex", "is": "a minimum off the path, the lowest that was found with the gas whole, which may lie at another site", "energy_eV": -0.27, "lengths_Å": {"Cl105–H106": 1.29, "H106–O86": 2.0, "H106–Si82": 2.92}, "stiff_vibrations_per_cm": [2318, 2785], "bonded_neighbours_Å": {"Si82": "H102 1.47, O80 1.62, O58 1.62, O86 1.63", "O86": "Si62 1.63, Si82 1.63", "Cl105": "H106 1.29", "H106": "Cl105 1.29"}, "bader_charges_e": {"Si82": 3.1, "O86": -1.62, "Cl105": -0.34, "H106": 0.32, "sum over the atoms from the gas": -0.01}, "gap_eV": {"r²SCAN+rVV10": 7.2, "HSE06-D3(BJ)": 8.21}, "dipole_e_Å": -0.11}, {"state": "the path's start", "is": "a minimum", "energy_eV": -0.22, "lengths_Å": {"Si81–Cl105": 3.8, "O85–H106": 2.0, "Cl105–H106": 1.29, "Si81–O85": 1.63}}, {"state": "the saddle", "is": "a saddle", "energy_eV": 1.06, "lengths_Å": {"Si81–Cl105": 2.31, "O85–H106": 1.0, "Cl105–H106": 1.95, "Si81–O85": 1.87}, "angles_deg": {"H106–Cl105–Si81": 63, "O85–Si81–Cl105": 77, "Cl105–H106–O85": 122, "Si81–O85–H106": 98}, "stiff_vibrations_per_cm": [2210, 3096], "bonded_neighbours_Å": {"Si81": "H101 1.48, O78 1.63, O57 1.67, O85 1.87, Cl105 2.31", "O85": "H106 1.00, Si61 1.69, Si81 1.87", "Cl105": "Si81 2.31", "H106": "O85 1.00"}, "bader_charges_e": {"Si81": 3.02, "O85": -1.56, "Cl105": -0.74, "H106": 0.7, "sum over the atoms from the gas": -0.04}, "gap_eV": {"r²SCAN+rVV10": 6.18, "HSE06-D3(BJ)": 7.06}, "dipole_e_Å": -0.27}, {"state": "the path's end", "is": "a minimum", "energy_eV": 0.67, "lengths_Å": {"Si81–Cl105": 2.06, "O85–H106": 0.96, "Cl105–H106": 2.36, "Si81–O85": 2.74}, "stiff_vibrations_per_cm": [2362, 3808], "bonded_neighbours_Å": {"Si81": "H101 1.46, O57 1.61, O78 1.63, Cl105 2.06", "O85": "H106 0.96, Si61 1.61", "Cl105": "Si81 2.06", "H106": "O85 0.96"}, "bader_charges_e": {"Si81": 3.02, "O85": -1.47, "Cl105": -0.76, "H106": 0.67, "sum over the atoms from the gas": -0.09}, "gap_eV": {"r²SCAN+rVV10": 7.02, "HSE06-D3(BJ)": 7.75}, "dipole_e_Å": 0.09}]}, "structures": {"about": "Positions in Å of the reacting groups and the atoms that hold them, with the vacuum along +z. The minima and saddles are r²SCAN+rVV10's. The slab is periodic in its plane, so two bonded atoms may be printed a cell apart.", "the path's start": "O57 5.35 11.06 11.71; Si61 7.45 13.99 11.82; O78 3.84 13.08 12.40; Si81 5.15 12.23 12.81; O85 6.44 13.23 12.85; H101 4.99 11.68 14.16; Cl105 5.41 15.04 15.36; H106 6.02 14.36 14.44", "the saddle": "O57 5.54 11.32 11.67; Si61 7.49 14.00 11.78; O78 3.84 13.11 12.41; Si81 4.99 12.13 13.02; O85 6.51 13.22 12.90; H101 4.51 10.95 13.76; Cl105 5.06 13.16 15.09; H106 6.44 13.65 13.80", "the path's end": "O57 5.38 11.03 11.80; Si61 7.55 14.06 11.76; O78 3.72 12.93 12.49; Si81 4.49 11.59 13.02; O85 6.53 13.42 12.84; H101 3.51 10.57 13.38; Cl105 5.39 11.80 14.87; H106 6.83 13.29 13.75"}, "run_times": ["search for the lowest product with the learned potential PET-MAD and D3(BJ) (106 atoms): 351 s on 16 vCPUs (AMD EPYC).", "search for the step's paths with the learned potential PET-MAD and D3(BJ) (106 atoms): 827 s on 16 vCPUs (AMD EPYC).", "starts for a second search with the learned potential PET-MAD and D3(BJ) (106 atoms): 438 s on 8 vCPUs (AMD EPYC).", "searches for saddles and their ends with a learned potential, and not DFT (106 atoms): 29 s on one shared H100.", "single points on a second search's paths with the learned potential PET-MAD and D3(BJ) (106 atoms): 52 s on 4 vCPUs (AMD EPYC).", "first guesses at the step's saddles with the learned potential PET-MAD and D3(BJ) (106 atoms): 459 s on 16 vCPUs (AMD EPYC).", "relaxations with a learned potential, and not DFT (106 atoms): 40 s on one shared H100.", "checks of the proposed structures with the learned potential PET-MAD and D3(BJ) (106 atoms): 23 s on 8 vCPUs (AMD EPYC).", "single points of a molecule or a capped cluster in HSE06-D3(BJ), ωB97M-V, r²SCAN+rVV10, in a triple-zeta basis, in PySCF, 5 runs (2 to 13 atoms): 6 to 83 s each on 8 vCPUs (AMD EPYC, Intel Xeon).", "CCSD(T) of a molecule or a capped cluster in a triple-zeta basis, with MP2 in a quadruple-zeta one, in PySCF, 5 runs (2 to 13 atoms): 8 to 161 s each on 8 vCPUs (AMD EPYC, Intel Xeon)."]}